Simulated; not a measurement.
{"formula": "K6Ti2O7", "space_group": "P2_1/c", "property": "surface energy and band edges", "of": {"face": "(0 0 1)", "termination": "O, with K at 0.24 Å and TiO at 1.62 Å beneath it as cut"}, "method": {"name": "r²SCAN on a slab, with HSE06 for the band edges that are marked so", "program": "dft", "known_error": "In our tests on ten faces, ionisation energies were on average 0.4 eV off in HSE06 and 0.8 in r²SCAN, and up to 1.1 and 1.7 too low (MgO), and seven faces' affinities 0.3 and 0.4 eV off on average, and up to 0.9 and 1.2; the surface energy is untested."}, "notes": ["The band edges are the crystal's own, and leave out the face's states in the gap.", "The cut isn't flat, but goes round some atoms.", "The slab is bare and stoichiometric. A learned potential (PET-OMat) chose its cut and starting positions, from which r²SCAN relaxed it, with its middle held. A reconstruction may have been missed.", "The remaining notes are on the crystal's structure and ground state.", "In a wide-gap oxide of Ti, V, Nb, Ta, Mo or W, the gap in r²SCAN is typically 0 to 15% below the measured edge of absorption, by our tests."], "caution": "Some of these results are doubtful; see the notes after them.", "values": {"surface_energy_J_per_m2": 0.52, "ionisation_energy_eV": 4.99, "electron_affinity_eV": 0.87, "ionisation_energy_hse06_eV": 5.74, "electron_affinity_hse06_eV": 0.71, "gap_at_face_eV": 3.27, "filled_surface_states_above_valence_top_eV": 0.63, "empty_surface_states_below_conduction_bottom_eV": 0.22, "tensile_surface_stress_averaged_over_directions_N_per_m": 0.3, "outer_atoms_move_out_from_slab_middle_A": {"O": -0.09}}, "structure": {"cell": {"a": 6.552, "b": 9.267, "c": 11.287, "beta": 123.36}, "sites": [["K", "4e", 0.09, 0.2047, 0.2187], ["K", "4e", 0.2948, 0.526, 0.0455], ["K", "4e", 0.4428, 0.1562, 0.067], ["Ti", "4e", 0.1914, 0.6447, 0.6337], ["O", "2a", 0, 0, 0], ["O", "4e", 0.0013, 0.1986, 0.4275], ["O", "4e", 0.2618, 0.5969, 0.8065], ["O", "4e", 0.4655, 0.6745, 0.6356]], "relaxed_in": "r²SCAN", "starting_structure": "a calculated one from the Materials Project", "slab": {"atoms": 90, "thickness_A": 28.3, "surface_cell": {"a": 6.55, "b": 9.27, "gamma": 90.0}}}, "ground_state": {"method": "r²SCAN", "program": "dft", "energy_above_hull_meV_per_atom": 3, "magnetic_order": "none"}, "notes_on_the_results": {"notes": ["The lowest of the face's empty states lies only 1.09 eV under the vacuum level, and so may reach well outside the face.", "The cut breaks 26.3 K–O (2.67 to 3.56 Å) bonds per nm², besides 3.3 K–O (3.65 Å) contacts, for the two new faces together.", "The remaining notes are on the crystal's structure and ground state.", "The crystal's relaxation began in space group Pc with 30 atoms in the primitive cell, and ended within 0.03 Å of the higher symmetry of space group P2_1/c."]}, "run_times": {"this_property": ["The learned potential PET-OMat, first guess at the structure, which DFT may not use (30 atoms): 14 s on 4 vCPUs (AMD EPYC).", "The learned potential PET-OMat, screening and relaxations of candidate slabs, 4 runs: from 5.3 min (at most 128 atoms, 1 face) to 12 min (at most 128 atoms, 14 faces) on 16 vCPUs, summing to 30 min.", "r²SCAN relaxation in a fixed cell, 6 runs (cell with vacuum): from 38 s (90 atoms, 4 k-points, 7 steps) to 1.8 min (90 atoms, 6 k-points, 8 steps) on 16 vCPUs, summing to 7.3 min.", "r²SCAN single point, 11 runs: from 13 s (30 atoms, 32 k-points) to 1.9 min (90 atoms, 8 k-points, cell with vacuum) on 16 vCPUs, summing to 7.5 min.", "r²SCAN single point with band energies, 3 runs (90 atoms, cell with vacuum): from 2.8 min (6 k-points, bands at 12 k-points) to 7.5 min (12 k-points, bands at 17 k-points) on 16 vCPUs (Intel Xeon), summing to 13 min.", "r²SCAN single point with band energies, 2 runs (30 atoms, bands at 1 k-point): 25 s (12 k-points) and 32 s (16 k-points) on 4 vCPUs (Intel Xeon).", "HSE06 single point with band energies (30 atoms, 12 k-points, bands at 1 k-point): 56 s on 16 vCPUs (Intel Xeon).", "HSE06 single point, 2 runs (60 atoms, 4 k-points, cell with vacuum): 2.8 to 3.1 min each on 16 vCPUs (Intel Xeon).", "Together these used 17 vCPU-hours.", "These runs were for 3 cuts of its faces together."]}}